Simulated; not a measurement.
{"formula": "Ag3Au2Sn", "space_group": "Fddd", "property": "Mössbauer parameters", "of": {"nucleus": "197Au"}, "method": {"name": "r²SCAN", "program": "dft", "known_error": "Those of linear gold(I) were 11 to 38% too small, and those of square-planar gold(III) up to 1.9 mm/s off, most of all where the measured one is near zero."}, "notes": ["Spin–orbit coupling is left out, which can move the gradients at and beside Au and Sn. In our tests it moved some heavy elements' by next to nothing, and Bi's in Bi₂Se₃ by over half."], "structure": {"origin_choice": 2, "cell": {"a": 5.979, "b": 8.12, "c": 18.079}, "sites": [["Ag", "8a", 0.125, 0.125, 0.125], ["Ag", "16g", 0.125, 0.125, 0.4589], ["Au", "16g", 0.125, 0.125, 0.292], ["Sn", "8b", 0.125, 0.125, 0.625]], "relaxed_in": "r²SCAN", "starting_structure": "a calculated one from the Alexandria database"}, "values": {"sites": {"Au": {"isomer_shift_mm_per_s": null, "quadrupole_splitting_mm_per_s": 0.43, "Vzz_1e21_V_per_m2": 3.77, "asymmetry": 0.73, "Vzz_axis": "at 31° to its shortest bond (to Sn)"}}}, "ground_state": {"method": "r²SCAN", "program": "dft", "energy_above_hull_meV_per_atom": 49, "magnetic_order": "none"}, "notes_on_the_results": {"notes": ["The parameters are for atoms at rest. Velocities are for the γ ray of 77.3 keV. The splitting has the sign of eQVzz, for the ground level's tabulated quadrupole moment Q of +547 mb (Stone, IAEA, INDC(NDS)-0833, 2021).", "At Au the isomer shift comes out as +0.95 mm/s.", "At Au, a coarser mesh of k-points changes the quadrupole splitting by 0.05 mm/s.", "By Löwdin's projections in the DFT code, Au's d orbitals hold 9.76 electrons, and dxy + dx²−y² − (dxz + dyz)/2 − dz² is +0.03, with z along the axis of Vzz. These counts move charge from anions to cations, so they compare only between sites with like neighbours, and to about 0.03 electron. A positive imbalance makes Vzz more positive, but uneven p orbitals, which aren't counted, often outweigh it.", "The isomer shift is against a source in Pt, from the density at the nucleus by a straight line that is fitted to the measured shifts of 12 sites. It misses those by nearly a fifth of their range, so the shift isn't given as a value."]}, "run_times": {"this_property": ["r²SCAN single point with electric field gradients (12 atoms, 864 k-points): 3.2 min on 4 vCPUs (Intel Xeon).", "r²SCAN single point with electric field gradients on a coarser k-mesh as a check (12 atoms, 384 k-points): 40 s on 4 vCPUs (Intel Xeon).", "r²SCAN single point (12 atoms, 384 k-points): 39 s on 4 vCPUs (AMD EPYC).", "Together these used 18 vCPU-minutes."]}}